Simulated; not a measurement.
{"series": "Sn in place of Al at the dislocations of AlAs", "what_changes": "the dislocation", "about": "These values are gathered from the members' own records, and the series may have further members that aren't given here. A pair of members is compared in the methods that have both. The methods disagree on it if two put it in opposite orders, each by more than any stated margin, and it's otherwise too close to tell if one is within that margin. Signs are counted likewise. A percentage is null where the mean size is within the margin. Agreement between methods doesn't show that they're right.", "quantities": [{"quantity": "the binding energy at the best place found, with the Fermi level at mid-gap unless a note says otherwise, in eV (positive for attraction)", "methods_and_checks": ["Plane-wave PAW DFT, on periodic arrays of dislocations 1 to 4 nm apart. r²SCAN relaxed the structures, and the other methods are single points. This kind of calculation missed its small check against measurements. In Si, r²SCAN binds neutral O 44% and neutral B 90% more strongly than measured, and neutral Au 53% more weakly, though measurements average over sites. A weaker check of sites, mostly against images of nitride alloys, passed with 9 of 10: in eight cases in GaN, AlN and diamond (four from one experiment) r²SCAN puts the solute on the observed side of the core, as its size alone would, and in GaN it picks the dislocation that gathers more Al, but not the one that gathers more Mg. Binding energies in other hosts, and the charge levels, are unchecked."], "members": [{"member": "90° Shockley partial (Al core; double period)", "note": "Its charge is +1 at the core and +1 in the perfect crystal. Its record lists doubts.", "r²SCAN": 1.29, "HSE06": 1.24, "dielectric-dependent r²SCAN hybrid": 1.31}, {"member": "90° Shockley partial (As core; double period)", "note": "Its charge is −1 at the core and +1 in the perfect crystal. Its record lists doubts."}, {"member": "30° Shockley partial (Al core)", "note": "Its charge is +1 at the core and +1 in the perfect crystal. Its record lists doubts.", "r²SCAN": 1.03, "HSE06": 1.0, "dielectric-dependent r²SCAN hybrid": 1.06}, {"member": "30° Shockley partial (As core)", "note": "Its charge is −1 at the core and +1 in the perfect crystal. Its record lists doubts.", "HSE06": -0.01}, {"member": "perfect 60° dislocation (Al core)", "note": "Its charge is 0 at the core and +1 in the perfect crystal.", "r²SCAN": 1.08, "HSE06": 0.89, "dielectric-dependent r²SCAN hybrid": 1.04}, {"member": "perfect 60° dislocation (As core)", "note": "Its charge is +1 at the core and +1 in the perfect crystal. Its record lists doubts.", "r²SCAN": 0.37, "HSE06": 0.36, "dielectric-dependent r²SCAN hybrid": 0.36}]}]}